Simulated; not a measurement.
{"molecule": "TaCl5(NMe3)", "what": "The cross section and rate for the ionisation of pentachloro(trimethylamine)tantalum by electrons, with its polarisability, in the gas", "formula": "C3H9Cl5NTa", "ligands": {"NMe3": "trimethylamine"}, "about": "Each species is calculated as one molecule in vacuum, in its lowest form found. Molecules are chosen to fill series, and some have never been made.", "series": ["The ions of MCl5(NMe3), in the gas", "The ions of TaCl5L (L neutral), in the gas"], "method": {"structure": "The lowest form found of the neutral, a singlet, from starts that the learned potential OrbMol-v2 proposed. It was relaxed in ωB97X-D3(BJ), in PySCF.", "cross_section": "The binary-encounter-Bethe (BEB) model of Kim and Rudd (Phys. Rev. A 50, 3954), a formula with no fitted constant, on the binding and kinetic energies of Hartree–Fock orbitals from PySCF 2.15.1. Those are in def2-TZVP. The level with the largest share (85%) of the orbital that ωB97X-D3(BJ)'s ion lacks is moved to ωB97M-V's vertical ionisation energy, as is any that lies above that, and the others keep Hartree–Fock's energies, which are often too deep. The rates depend strongly on those levels, so they're rougher than the peak. It's the total over all the ions that a collision gives, but leaves out excitation followed by autoionisation. Orbitals of like energies are listed together. Atoms beyond Ne have that basis uncontracted, and SBKJC core potentials, after Huo and Kim (Chem. Phys. Lett. 319, 576). Ionisation from those cores is left out.", "on_G₀W₀'s_levels": "The same sum, on ωB97X-D3(BJ)'s orbitals in that basis, with their binding energies from PySCF's G₀W₀ (density-fitted, by analytic continuation), and with no level moved. Each estimates a band of the photoelectron spectrum, without spin–orbit coupling, though beyond about 20 eV a real band often breaks up into satellites. Levels that DFT puts deeper than 40 eV only keep DFT's energies, and are marked so. A level's make-up is Löwdin's, in the free atoms' orbitals.", "dipole_and_polarisability": "ωB97M-V without its VV10 term, in PySCF, with all electrons in x2c-TZVPPall and diffuse functions. The polarisability is the electronic part alone, from the dipole in small static fields."}, "checks_against_measurements": ["On 1 measured peak cross section of a transition metal's compound, BEB on Hartree–Fock's levels is off by 0.30 Å² (2.0%), but that is too few to judge. BEB on G₀W₀'s levels is off by 9.7%.", "The rates, and the cross sections away from the peak, aren't checked.", "On 23 measured first photoelectron bands of transition metals' compounds (mostly closed shells), G₀W₀ is off by a mean of 0.25 eV (2.6%) and at most 0.7 eV, which passes the limit of 5% that was set beforehand. Their deeper levels aren't checked.", "On 16 measured polarisabilities (of hydrides, halides, three metallocenes and OsO4), ωB97M-V is off by a mean of 0.31 Å³ (3.6%), which passes the limit of 6% that was set beforehand, as do its trends. It had no case like this one, so this counts as unchecked."], "vertical_ionisation_energy_eV": {"ωB97M-V": 10.55, "PBE0-D3(BJ)": 10.07, "r²SCAN-D4": 9.78, "B2GP-PLYP-D3(BJ)": 10.42}, "Hartree–Fock_orbitals_[binding_eV,kinetic_eV,electrons]": [[11.6, 26.0, 2, "moved to the ionisation energy"], [12.1, 26.3, 6], [12.3, 24.9, 4], [12.4, 31.6, 2], [13.3, 28.5, 2], [13.7, 25.1, 4], [14.2, 23.5, 4], [14.6, 21.4, 2], [15.0, 33.9, 4], [15.2, 28.2, 4], [15.5, 26.9, 2], [15.9, 23.0, 2], [16.3, 27.1, 4], [18.4, 30.8, 4], [19.4, 26.7, 2], [23.5, 38.5, 2], [27.0, 36.7, 4], [29.3, 16.0, 8], [30.1, 14.1, 2], [35.1, 46.1, 2], [53.5, 46.9, 6], [92.7, 36.3, 2], [307.0, 435.9, 6], [425.9, 602.0, 2]], "BEB_cross_section_Å²": {"12 eV": 0.191, "15 eV": 2.52, "20 eV": 9.12, "30 eV": 18.6, "50 eV": 26.6, "70 eV": 28.3, "100 eV": 27.6, "200 eV": 21.8, "500 eV": 12.7, "1000 eV": 7.69}, "its_peak": {"eV": 74, "Å²": 28.3}, "BEB_rate_coefficient_for_Maxwellian_electrons_m³_per_s": {"kT = 2 eV": {"value": 3.6e-16, "with_the_methods'_highest_and_lowest_ionisation_energies": [3.6e-16, 4.2e-16]}, "kT = 3 eV": {"value": 3.9e-15, "with_the_methods'_highest_and_lowest_ionisation_energies": [3.9e-15, 4.2e-15]}, "kT = 5 eV": {"value": 3.1e-14, "with_the_methods'_highest_and_lowest_ionisation_energies": [3.1e-14, 3.2e-14]}, "kT = 10 eV": {"value": 1.8e-13, "with_the_methods'_highest_and_lowest_ionisation_energies": [1.8e-13, 1.8e-13]}}, "on_G₀W₀'s_levels": {"G₀W₀_levels_[binding_eV,kinetic_eV,electrons,make-up]": [[10.6, 26.3, 2, "100% Cl 3p"], [11.1, 26.0, 6, "97% Cl 3p"], [11.2, 32.4, 2, "65% Cl 3p, 22% N 2p"], [11.3, 25.4, 2, "96% Cl 3p"], [11.3, 28.8, 2, "80% Cl 3p"], [12.1, 27.7, 2, "65% Cl 3p"], [12.5, 25.4, 4, "90% Cl 3p"], [13.0, 25.0, 4, "62% Cl 3p"], [13.4, 23.3, 2, "64% Cl 3p, 22% Ta 5d"], [13.8, 27.8, 4, "67% Cl 3p, 22% Ta 5d"], [13.9, 32.9, 4, "40% C 2p, 24% H 1s"], [14.2, 28.9, 2, "47% C 2p, 33% H 1s"], [14.4, 23.1, 2, "76% Cl 3p"], [15.1, 27.3, 4, "54% C 2p, 30% H 1s"], [16.9, 31.8, 4, "48% C 2p, 22% H 1s"], [17.6, 26.8, 2, "44% C 2p, 24% N 2p"], [21.0, 39.4, 2, "35% H 1s, 24% C 2s"], [23.8, 37.7, 4, "46% C 2s, 29% H 1s"], [24.4, 16.1, 8, "90% Cl 3s"], [25.1, 14.2, 2, "79% Cl 3s"], [29.9, 46.8, 2, "44% N 2s, 24% C 2s"], [48.1, 46.7, 6, "98% Ta 5p", "DFT's"], [82.7, 36.7, 2, "98% Ta 5s", "DFT's"], [281.0, 435.5, 6, "99% C 1s", "DFT's"], [394.6, 601.5, 2, "100% N 1s", "DFT's"]], "BEB_cross_section_Å²": {"12 eV": 0.711, "15 eV": 4.6, "20 eV": 12.6, "30 eV": 23.4, "50 eV": 31.7, "70 eV": 33.2, "100 eV": 31.9, "200 eV": 24.8, "500 eV": 14.3, "1000 eV": 8.61}, "its_peak": {"eV": 70, "Å²": 33.2}, "BEB_rate_coefficient_for_Maxwellian_electrons_m³_per_s": {"kT = 2 eV": 6.3e-16, "kT = 3 eV": 6e-15, "kT = 5 eV": 4.3e-14, "kT = 10 eV": 2.3e-13}, "agreement": "Its first level, at 10.62 eV, is 1% above ωB97M-V's vertical ionisation energy. Its peak is 17% above that on Hartree–Fock's levels, and its rate at kT = 3 eV is 55% above theirs."}, "in_ωB97M-V": {"dipole_moment_D": 5.15, "mean_polarisability_Å³": 24.2}, "atoms_in_ωB97X-D3(BJ)_Å": "Ta 0.000 0.000 0.000; Cl -0.785 2.079 -0.704; Cl 1.354 1.002 1.603; Cl 1.611 -0.084 -1.598; Cl -1.599 -1.101 -1.280; Cl 0.531 -2.052 0.960; C -1.900 -0.914 2.544; N -1.814 0.262 1.643; C -3.141 0.417 0.992; C -1.617 1.463 2.498; H -2.724 -0.767 3.263; H -0.956 -1.033 3.089; H -2.088 -1.819 1.954; H -3.112 1.250 0.281; H -3.404 -0.501 0.458; H -3.902 0.619 1.764; H -2.496 1.589 3.153; H -1.500 2.352 1.868; H -0.722 1.339 3.115", "run_times": ["ωB97X-D3(BJ) relaxations of a neutral species, with its vibrations, and its single points in four functionals and with spin–orbit coupling, and its ions at that structure, its Hartree–Fock orbitals and its dipole in small fields, in PySCF (19 atoms): 2,360 s on 16 vCPUs (AMD EPYC).", "ωB97X-D3(BJ) single points of a neutral and its cation, with the neutral's Hartree–Fock orbitals and G0W0 levels, in PySCF (19 atoms): 417 s on 16 vCPUs (Intel Xeon)."]}